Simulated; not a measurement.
{"formula": "La2IrSn3", "space_group": "Cm", "property": "optical response and colour of a metal", "method": {"name": "r²SCAN", "program": "dft", "known_error": "In our tests on 21 metals, its reflectance near 633 nm missed the measured one by 4 percentage points in the median, but by 19 to 28 in copper, TiN and AuAl₂, and in an earlier test by 38 in VN."}, "notes": ["The spectrum is that of independent particles, without local fields or spin–orbit coupling. The free electrons' damping isn't calculated, but taken as 0.1 eV. The transitions between bands are smeared by 0.1 eV, and their lifetimes, which would smooth peaks and dips, are left out.", "A reflectance is a flat surface's at normal incidence, and the colour is that of its mirror reflection in daylight. They and ε are means over polarisations. The film is free-standing and has that mean ε, and the sunlight is AM1.5G. The sphere is far smaller than the wavelength, and a value for a range is a mean over photon energy.", "r²SCAN misplaces the f levels of La, so the transitions from or to them are unreliable.", "The lowest plasmon is taken as the first energy at which ε₁ rises through zero with an ε₂ under 2, or under 5 if that zero is sharp. The strongest peak of energy loss can lie far higher. Over 8 eV ε₁ often grazes zero, so the plasmon can be many eV wide, and another zero could have counted. Its energy hasn't been tested against measurement."], "structure": {"cell": {"a": 11.528, "b": 4.764, "c": 7.621, "beta": 130.49}, "sites": [["La", "2a", 0, 0, 0], ["La", "2a", 0.1273, 0, 0.6071], ["Ir", "2a", 0.3771, 0, 0.5806], ["Sn", "2a", 0.3812, 0, 0.222], ["Sn", "2a", 0.6745, 0, 0.9395], ["Sn", "2a", 0.7512, 0, 0.418]], "relaxed_in": "r²SCAN", "starting_structure": "a calculated one from the Alexandria database"}, "values": {"unscreened_plasma_energy_of_free_electrons_eV": 2.59, "least_unscreened_plasma_energy_over_polarisations_eV": 2.35, "polarisation_of_plasmon_and_onset": "in the direction in which the crystal conducts best", "lowest_plasmon_eV": 13.26, "interband_onset_eV": null, "reflectance_percent": {"450 nm": 49, "550 nm": 51, "633 nm": 53, "650 nm": 53}, "permittivity_at_633_nm": {"ε1": 1.8, "ε2": 21}, "interband_ε2": {"0.5 eV": 44, "0.75 eV": 43, "1 eV": 33, "1.25 eV": 31, "1.5 eV": 25, "2 eV": 21, "3 eV": 14, "5 eV": 8.7}, "colour_CIELAB": {"L*": 77, "a*": 2, "b*": 2, "C*": 3}, "sunlight_absorbed_by_an_opaque_piece_percent": 45, "daylight_through_a_10_nm_film_percent": 24, "width_of_hyperbolic_range_eV": 0.0, "absorption_of_a_small_sphere_in_water_um2_per_um3": {"400 to 700 nm": 15, "700 to 1350 nm": 4.7}, "mean_interband_ε2_from_800_to_2500_nm": 35}, "ground_state": {"method": "r²SCAN", "program": "dft", "energy_above_hull_meV_per_atom": 80, "magnetic_order": "none"}, "notes_on_the_results": {"notes": ["The free electrons' plasma energy is 2.59 eV (2.9 at 51° from a, 2.5 along b and 2.4 at 10° from c). The plasmon is given for light polarised in the direction in which the crystal conducts best. That polarisation's ε₁ first rises through zero at 0.39 eV, but with an ε₂ of 61 that is too damped to count as a plasmon. The lowest zero that is sharp, or has little loss, is the plasmon at 13.26 eV.", "For light polarised in the direction in which the crystal conducts best, the ε₂ of the transitions between bands is already over 1 at 0.3 eV, the lowest energy that is looked at, so no onset is given. A clear window, in which it stays under 1 just above the plasmon, is looked for only where the plasmon lies under 5 eV.", "At 633 nm, depending on the polarisation, the reflectance runs from 51 to 55%, a contrast of 5 points by the unrounded values.", "The absorption of a small sphere of it in water has no strong, clear peak between 0.5 and 5 eV, but rises to 60 μm² per μm³ by 5 eV. The sphere's plasmon needs ε₁ near −3.5 and a small ε₂.", "From 2.05 eV to 3.44 eV, ε₁ is negative for one polarisation and positive for another, and that is the widest of several such stretches. But to count as hyperbolic it has to be larger in size than ε₂ in both, and no such range is 0.05 eV wide. Within that stretch it comes nearest at 2.76 eV, where ε is −2.7 + 16i at 65° from c and 2.5 + 15i at 24° from a."]}, "run_times": {"this_property": ["r²SCAN single point with independent-particle optics (6 atoms, 400 k-points, 200-point k-mesh for the optics, 115 bands, k·p interpolation between the k-points): 2.6 min on 4 vCPUs (AMD EPYC)."]}}